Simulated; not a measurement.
{"formula": "LaAc2NpO8", "space_group": "P2/m", "property": "spin–orbit splittings at the band edges", "method": {"name": "r²SCAN with spin–orbit coupling", "program": "dft", "known_error": "In our tests on 11 semiconductors with no atom heavier than tellurium, r²SCAN's split-off energies were typically 5% under the measured ones (in Carrier and Wei, arXiv:cond-mat/0403409), while its gaps are usually too narrow, and its spin splittings have had only one test against measurement (Sakano et al., arXiv:1205.3005)."}, "notes": ["The bands, and so the gap, were made self-consistent with spin–orbit coupling, with no atom moved.", "The crystal has an inversion, which with time reversal keeps every level twofold, so no band's spins are split.", "Coordinates of k are in the reciprocal axes of the conventional cell.", "The remaining notes are on the crystal's structure and ground state.", "Where empty 5f levels set the gap, that in r²SCAN can be far narrower than a hybrid functional's, and we haven't tested it against measurement.", "With spin–orbit coupling a gap in r²SCAN is usually too narrow, so it needn't be nearer the real one than the gap without."], "structure": {"cell": {"a": 4.125, "b": 7.855, "c": 5.775, "beta": 95.41}, "sites": [["La", "1a", 0, 0, 0], ["Ac", "2l", 0.5, 0.2498, 0.5], ["Np", "1b", 0, 0.5, 0], ["O", "2m", 0.4948, 0, 0.2499], ["O", "2n", 0.4179, 0.5, 0.2013], ["O", "4o", 0.0451, 0.2919, 0.7785]], "relaxed_in": "r²SCAN", "starting_structure": "a calculated one from the Alexandria database"}, "values": {"r²SCAN_gap_without_the_coupling_eV": 0.89, "r²SCAN_gap_with_the_coupling_eV": 0.78, "valence_top_at": "zone-boundary point k = (0, 0.5, 0)", "conduction_bottom_at": "zone-boundary point k = (0.5, 0.5, −0.5)", "valence_spin_splitting_meV": 0, "valence_spin_splitting_coefficient_α_eV_Å": 0, "conduction_spin_splitting_meV": 0, "conduction_spin_splitting_coefficient_α_eV_Å": 0}, "ground_state": {"method": "r²SCAN", "program": "dft", "energy_above_hull_meV_per_atom": 27, "magnetic_order": "none"}, "notes_on_the_results": {"notes": ["Without the coupling, neither edge is a threefold level that lies clear of the other bands, so no split-off energy is given."]}, "run_times": {"this_property": ["r²SCAN+SOC single point with band energies (12 atoms, 84 k-points, with a search for the band edges over many further k-points): 98 s on 16 vCPUs (AMD EPYC)."]}}